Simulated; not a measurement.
{"material": "Hg₀.₀₆₂₅Zn₀.₉₃₇₅Se/GaAs on GaAs(110)", "family": "junctions between semiconductors of different families", "design": {"substrate": "GaAs", "face": "110", "first": "Hg0.0625Zn0.9375Se", "second": "GaAs"}, "junction": "Hg₀.₀₆₂₅Zn₀.₉₃₇₅Se/GaAs on GaAs(110)", "substrate": "GaAs", "face": "110", "method": "VASP. Each layer is strained to the substrate's lattice and relaxed in r²SCAN+rVV10. Its band edges are HSE06's, plus the shift that spin–orbit coupling gives the valence edge in r²SCAN. A superlattice of the two, relaxed in r²SCAN, lines them up. An alloy's conduction edge is the centre of its lowest unfolded valley. Its valence edge comes from the centre of its cell's three top levels, split again by the standard three-band formula, with its parents' calculated splitting under this strain and the cell's own strength of spin–orbit coupling.", "check_against_measurements": {"summary": "Against 14 measured junctions between families, the barrier for holes missed by 0.38 eV on average and by up to 0.75. Ten have germanium or its tin alloy as one side, six of them from one laboratory, and all ten steps came out too large in size. Only two join a III–V to a II–VI, and both came out about 0.2 eV too small. The other two, with silicon and copper chloride, came out 0.6 eV too small, and silicon-rich layers were left out of these rules after that was seen. Ten were measured on (001), where the offset depends on the interface's make-up, and all were calculated on (110). Barriers for electrons missed by 0.34 on average, their changes were no better than predicting none, and the gaps weren't scored.", "properties": {"barrier for holes": {"bar": "missed, with values 0.38 eV off on average against a bar of 0.34, though its error in a change is 0.17 where predicting no change has 0.49", "least_change_taken_as_resolved": "0.65 eV"}}, "failed": {"barrier for electrons": "an error in a change of 0.34 eV, against a bar of 0.17 and 0.33 for predicting no change"}}, "limits": "The atoms are at rest and the interfaces abrupt. Each layer is taken as coherent and uniform, whether or not it could be grown so. This method's gaps are mostly too small, by up to about 0.3 eV in cubic III–V compounds, 0.5 in cubic II–VI ones and 0.9 in ZnO, so it can close a narrow gap that is really open. Real interfaces between families mix and dope each other, which is left out. Against the centre of the top levels in cells of 256 atoms, in r²SCAN without spin–orbit coupling, an alloy's valence edge was mostly within 0.04 eV, but up to 0.12 too low in alloys of very unlike anions, whose highest, partly localised level lay up to 0.18 above it. The small cell also mixes the valleys, so the conduction edge can lie 0.3 eV above the cell's lowest level, and is then uncertain by about 0.1.", "definition": "A barrier is the step in energy that a carrier meets in passing from the first layer into the second, as the mean of the superlattice's two interfaces. For electrons it is the second layer's conduction edge less the first's, and for holes the first layer's valence edge less the second's.", "barriers_eV": {"HSE06": {"electrons": 0.047, "holes": -0.826}, "HSE06 with spin–orbit coupling": {"electrons": 0.047, "holes": -0.821}}, "alignment_as_calculated": "of type II, with electrons in the first layer and holes in the second, whose edges lie 1.26 eV apart, though its smaller barrier is near enough to zero for the method's error to change the type", "first_layer": {"material": "Hg0.0625Zn0.9375Se", "cell": "one special quasirandom structure of 32 atoms", "unstrained_a_by_Vegards_law_A": 5.679, "mean_strain_in_plane_percent": -0.49, "strain_along_growth_axis_percent": 0.34, "mean_tensile_stress_in_plane_GPa": -0.6, "mean_bond_lengths_A": {"Hg–Se": 2.616, "Zn–Se": 2.444}, "band_gap_eV": {"HSE06": 2.191, "HSE06 with spin–orbit coupling": 2.078}, "HSE06_valleys_above_conduction_edge_eV": {"Γ": [0.0], "L": [1.29, 1.29, 1.23, 1.23], "X": [1.57, 1.57, 1.53], "Δ": [1.68, 1.68, 1.62]}, "splitting_of_top_two_valence_bands_from_its_parents_under_this_strain_eV": 0.034, "small_cells_own_highest_level_above_the_valence_edge_eV": -0.0, "structure_before_relaxing": {"cell_A": [[7.992, 0.0, 0.0], [0.0, 11.302, 0.0], [0.0, 0.0, 8.055]], "symbols": ["Hg", "Se", "Zn", "Se", "Zn", "Se", "Zn", "Se", "Zn", "Se", "Zn", "Se", "Zn", "Se", "Zn", "Se", "Zn", "Se", "Zn", "Se", "Zn", "Se", "Zn", "Se", "Zn", "Se", "Zn", "Se", "Zn", "Se", "Zn", "Se"], "positions_A": [[0.0, 0.0, 1.007], [0.0, 1.413, 3.021], [1.998, 2.826, 3.021], [1.998, 4.238, 1.007], [0.0, 0.0, 5.034], [0.0, 1.413, 7.048], [1.998, 2.826, 7.048], [1.998, 4.238, 5.034], [0.0, 5.651, 1.007], [0.0, 7.064, 3.021], [1.998, 8.476, 3.021], [1.998, 9.889, 1.007], [0.0, 5.651, 5.034], [0.0, 7.064, 7.048], [1.998, 8.476, 7.048], [1.998, 9.889, 5.034], [3.996, 0.0, 1.007], [3.996, 1.413, 3.021], [5.994, 2.826, 3.021], [5.994, 4.238, 1.007], [3.996, 0.0, 5.034], [3.996, 1.413, 7.048], [5.994, 2.826, 7.048], [5.994, 4.238, 5.034], [3.996, 5.651, 1.007], [3.996, 7.064, 3.021], [5.994, 8.476, 3.021], [5.994, 9.889, 1.007], [3.996, 5.651, 5.034], [3.996, 7.064, 7.048], [5.994, 8.476, 7.048], [5.994, 9.889, 5.034]]}, "structure_after_relaxing": {"cell_A": [[7.992, 0.0, 0.0], [0.0, 11.302, 0.0], [0.0, 0.0, 8.058]], "symbols": ["Hg", "Se", "Zn", "Se", "Zn", "Se", "Zn", "Se", "Zn", "Se", "Zn", "Se", "Zn", "Se", "Zn", "Se", "Zn", "Se", "Zn", "Se", "Zn", "Se", "Zn", "Se", "Zn", "Se", "Zn", "Se", "Zn", "Se", "Zn", "Se"], "positions_A": [[-0.0, 0.008, 1.007], [-0.0, 1.523, 3.142], [2.026, 2.864, 3.031], [1.999, 4.242, 1.007], [0.0, -0.003, 5.037], [-0.0, 1.523, 6.931], [2.026, 2.864, 7.042], [2.01, 4.262, 5.037], [0.0, 5.657, 1.007], [0.0, 7.056, 3.025], [2.013, 8.446, 3.05], [2.115, 9.771, 1.007], [0.0, 5.654, 5.037], [0.0, 7.056, 7.048], [2.013, 8.446, 7.023], [1.997, 9.885, 5.037], [3.996, 0.007, 1.007], [3.996, 1.41, 3.019], [5.966, 2.864, 3.031], [5.992, 4.242, 1.007], [3.996, 0.004, 5.037], [3.996, 1.41, 7.054], [5.966, 2.864, 7.042], [5.982, 4.262, 5.037], [3.996, 5.653, 1.007], [3.996, 7.029, 3.035], [5.979, 8.446, 3.05], [5.876, 9.771, 1.007], [3.996, 5.652, 5.037], [3.996, 7.029, 7.038], [5.979, 8.446, 7.023], [5.994, 9.885, 5.037]]}}, "second_layer": {"material": "GaAs", "cell": "four atoms", "unstrained_a_by_Vegards_law_A": 5.651, "mean_strain_in_plane_percent": 0.0, "strain_along_growth_axis_percent": -0.0, "mean_tensile_stress_in_plane_GPa": -0.0, "mean_bond_lengths_A": {"Ga–As": 2.447}, "band_gap_eV": {"HSE06": 1.412, "HSE06 with spin–orbit coupling": 1.304}, "HSE06_valleys_above_conduction_edge_eV": {"Γ": [-0.0], "L": [0.35, 0.35, 0.35, 0.35], "Δ": [0.62, 0.62, 0.62], "X": [0.65, 0.65, 0.65]}, "r2SCAN_splitting_of_top_two_valence_bands_eV": 0.0, "structure_before_relaxing": {"cell_A": [[3.996, 0.0, 0.0], [0.0, 5.651, 0.0], [0.0, 0.0, 3.996]], "symbols": ["Ga", "As", "Ga", "As"], "positions_A": [[0.0, 0.0, 0.999], [0.0, 1.413, 2.997], [1.998, 2.826, 2.997], [1.998, 4.238, 0.999]]}, "structure_after_relaxing": {"cell_A": [[3.996, 0.0, 0.0], [0.0, 5.651, 0.0], [0.0, 0.0, 3.996]], "symbols": ["Ga", "As", "Ga", "As"], "positions_A": [[0.0, 0.0, 0.999], [0.0, 1.413, 2.997], [1.998, 2.826, 2.997], [1.998, 4.238, 0.999]]}}, "superlattice_before_relaxing": {"cell_A": [[7.992, 0.0, 0.0], [0.0, 11.302, 0.0], [0.0, 0.0, 32.1]], "symbols": ["Hg", "Se", "Zn", "Se", "Zn", "Se", "Zn", "Se", "Zn", "Se", "Zn", "Se", "Zn", "Se", "Zn", "Se", "Zn", "Se", "Zn", "Se", "Zn", "Se", "Zn", "Se", "Zn", "Se", "Zn", "Se", "Zn", "Se", "Zn", "Se", "Hg", "Se", "Zn", "Se", "Zn", "Se", "Zn", "Se", "Zn", "Se", "Zn", "Se", "Zn", "Se", "Zn", "Se", "Zn", "Se", "Zn", "Se", "Zn", "Se", "Zn", "Se", "Zn", "Se", "Zn", "Se", "Zn", "Se", "Zn", "Se", "Ga", "As", "Ga", "As", "Ga", "As", "Ga", "As", "Ga", "As", "Ga", "As", "Ga", "As", "Ga", "As", "Ga", "As", "Ga", "As", "Ga", "As", "Ga", "As", "Ga", "As", "Ga", "As", "Ga", "As", "Ga", "As", "Ga", "As", "Ga", "As", "Ga", "As", "Ga", "As", "Ga", "As", "Ga", "As", "Ga", "As", "Ga", "As", "Ga", "As", "Ga", "As", "Ga", "As", "Ga", "As", "Ga", "As", "Ga", "As", "Ga", "As", "Ga", "As"], "positions_A": [[7.992, 0.008, 1.007], [7.992, 1.523, 3.142], [2.026, 2.864, 3.031], [1.999, 4.242, 1.007], [0.0, 11.299, 5.037], [7.992, 1.523, 6.931], [2.026, 2.864, 7.042], [2.01, 4.262, 5.037], [0.0, 5.657, 1.007], [0.0, 7.056, 3.025], [2.013, 8.446, 3.05], [2.115, 9.771, 1.007], [0.0, 5.654, 5.037], [0.0, 7.056, 7.048], [2.013, 8.446, 7.023], [1.997, 9.885, 5.037], [3.996, 0.007, 1.007], [3.996, 1.41, 3.019], [5.966, 2.864, 3.031], [5.992, 4.242, 1.007], [3.996, 0.004, 5.037], [3.996, 1.41, 7.054], [5.966, 2.864, 7.042], [5.982, 4.262, 5.037], [3.996, 5.653, 1.007], [3.996, 7.029, 3.035], [5.979, 8.446, 3.05], [5.876, 9.771, 1.007], [3.996, 5.652, 5.037], [3.996, 7.029, 7.038], [5.979, 8.446, 7.023], [5.994, 9.885, 5.037], [7.992, 0.008, 9.066], [7.992, 1.523, 11.2], [2.026, 2.864, 11.09], [1.999, 4.242, 9.066], [0.0, 11.299, 13.095], [7.992, 1.523, 14.99], [2.026, 2.864, 15.1], [2.01, 4.262, 13.095], [0.0, 5.657, 9.066], [0.0, 7.056, 11.083], [2.013, 8.446, 11.108], [2.115, 9.771, 9.066], [0.0, 5.654, 13.095], [0.0, 7.056, 15.106], [2.013, 8.446, 15.082], [1.997, 9.885, 13.095], [3.996, 0.007, 9.066], [3.996, 1.41, 11.078], [5.966, 2.864, 11.09], [5.992, 4.242, 9.066], [3.996, 0.004, 13.095], [3.996, 1.41, 15.112], [5.966, 2.864, 15.1], [5.982, 4.262, 13.095], [3.996, 5.653, 9.066], [3.996, 7.029, 11.093], [5.979, 8.446, 11.108], [5.876, 9.771, 9.066], [3.996, 5.652, 13.095], [3.996, 7.029, 15.096], [5.979, 8.446, 15.082], [5.994, 9.885, 13.095], [0.0, 0.0, 17.116], [0.0, 1.413, 19.114], [1.998, 2.826, 19.114], [1.998, 4.238, 17.116], [0.0, 0.0, 21.112], [0.0, 1.413, 23.11], [1.998, 2.826, 23.11], [1.998, 4.238, 21.112], [0.0, 0.0, 25.108], [0.0, 1.413, 27.105], [1.998, 2.826, 27.105], [1.998, 4.238, 25.108], [0.0, 0.0, 29.103], [0.0, 1.413, 31.101], [1.998, 2.826, 31.101], [1.998, 4.238, 29.103], [0.0, 5.651, 17.116], [0.0, 7.064, 19.114], [1.998, 8.476, 19.114], [1.998, 9.889, 17.116], [0.0, 5.651, 21.112], [0.0, 7.064, 23.11], [1.998, 8.476, 23.11], [1.998, 9.889, 21.112], [0.0, 5.651, 25.108], [0.0, 7.064, 27.105], [1.998, 8.476, 27.105], [1.998, 9.889, 25.108], [0.0, 5.651, 29.103], [0.0, 7.064, 31.101], [1.998, 8.476, 31.101], [1.998, 9.889, 29.103], [3.996, 0.0, 17.116], [3.996, 1.413, 19.114], [5.994, 2.826, 19.114], [5.994, 4.238, 17.116], [3.996, 0.0, 21.112], [3.996, 1.413, 23.11], [5.994, 2.826, 23.11], [5.994, 4.238, 21.112], [3.996, 0.0, 25.108], [3.996, 1.413, 27.105], [5.994, 2.826, 27.105], [5.994, 4.238, 25.108], [3.996, 0.0, 29.103], [3.996, 1.413, 31.101], [5.994, 2.826, 31.101], [5.994, 4.238, 29.103], [3.996, 5.651, 17.116], [3.996, 7.064, 19.114], [5.994, 8.476, 19.114], [5.994, 9.889, 17.116], [3.996, 5.651, 21.112], [3.996, 7.064, 23.11], [5.994, 8.476, 23.11], [5.994, 9.889, 21.112], [3.996, 5.651, 25.108], [3.996, 7.064, 27.105], [5.994, 8.476, 27.105], [5.994, 9.889, 25.108], [3.996, 5.651, 29.103], [3.996, 7.064, 31.101], [5.994, 8.476, 31.101], [5.994, 9.889, 29.103]]}, "superlattice_after_relaxing": {"cell_A": [[7.992, 0.0, 0.0], [0.0, 11.302, 0.0], [0.0, 0.0, 32.1]], "symbols": ["Hg", "Se", "Zn", "Se", "Zn", "Se", "Zn", "Se", "Zn", "Se", "Zn", "Se", "Zn", "Se", "Zn", "Se", "Zn", "Se", "Zn", "Se", "Zn", "Se", "Zn", "Se", "Zn", "Se", "Zn", "Se", "Zn", "Se", "Zn", "Se", "Hg", "Se", "Zn", "Se", "Zn", "Se", "Zn", "Se", "Zn", "Se", "Zn", "Se", "Zn", "Se", "Zn", "Se", "Zn", "Se", "Zn", "Se", "Zn", "Se", "Zn", "Se", "Zn", "Se", "Zn", "Se", "Zn", "Se", "Zn", "Se", "Ga", "As", "Ga", "As", "Ga", "As", "Ga", "As", "Ga", "As", "Ga", "As", "Ga", "As", "Ga", "As", "Ga", "As", "Ga", "As", "Ga", "As", "Ga", "As", "Ga", "As", "Ga", "As", "Ga", "As", "Ga", "As", "Ga", "As", "Ga", "As", "Ga", "As", "Ga", "As", "Ga", "As", "Ga", "As", "Ga", "As", "Ga", "As", "Ga", "As", "Ga", "As", "Ga", "As", "Ga", "As", "Ga", "As", "Ga", "As", "Ga", "As", "Ga", "As"], "positions_A": [[7.992, 0.088, 0.845], [7.992, 1.407, 3.151], [2.017, 2.757, 3.053], [1.997, 4.181, 1.03], [-0.0, 11.206, 5.056], [7.992, 1.426, 6.957], [2.023, 2.775, 7.036], [2.009, 4.18, 5.041], [0.0, 5.647, 0.974], [-0.0, 6.968, 3.052], [2.013, 8.355, 3.059], [2.09, 9.739, 1.04], [-0.0, 5.574, 5.062], [-0.0, 6.976, 7.068], [2.015, 8.365, 7.03], [2.001, 9.797, 5.044], [3.996, -0.014, 0.981], [3.996, 1.322, 3.049], [5.975, 2.757, 3.053], [5.994, 4.181, 1.03], [3.996, -0.08, 5.06], [3.996, 1.326, 7.068], [5.969, 2.775, 7.036], [5.983, 4.18, 5.041], [3.996, 5.644, 0.955], [3.996, 6.94, 3.047], [5.979, 8.355, 3.059], [5.901, 9.739, 1.04], [3.996, 5.572, 5.056], [3.996, 6.942, 7.06], [5.976, 8.365, 7.03], [5.991, 9.797, 5.044], [7.992, -0.057, 9.121], [7.992, 1.45, 11.266], [2.026, 2.79, 11.099], [1.997, 4.151, 9.067], [0.0, 11.21, 13.15], [7.992, 1.365, 15.127], [1.999, 2.821, 15.161], [2.005, 4.173, 13.112], [-0.0, 5.573, 9.08], [0.0, 6.974, 11.093], [2.018, 8.359, 11.1], [2.115, 9.694, 9.07], [0.0, 5.571, 13.1], [0.0, 7.025, 15.093], [1.995, 8.487, 15.157], [1.999, 9.803, 13.078], [3.996, -0.07, 9.082], [3.996, 1.336, 11.089], [5.966, 2.79, 11.099], [5.995, 4.151, 9.067], [3.996, -0.086, 13.091], [3.996, 1.363, 15.088], [5.993, 2.821, 15.161], [5.987, 4.173, 13.112], [3.996, 5.564, 9.087], [3.996, 6.931, 11.122], [5.974, 8.359, 11.1], [5.877, 9.694, 9.07], [3.996, 5.57, 13.144], [3.996, 7.037, 15.115], [5.997, 8.487, 15.157], [5.993, 9.803, 13.078], [0.0, 0.007, 17.189], [-0.0, 1.504, 19.107], [1.998, 2.917, 19.101], [1.999, 4.277, 17.083], [-0.0, 0.08, 21.094], [-0.0, 1.502, 23.08], [2.0, 2.911, 23.102], [1.999, 4.319, 21.105], [-0.0, 0.082, 25.06], [-0.0, 1.485, 27.052], [1.997, 2.899, 27.095], [1.999, 4.321, 25.102], [0.0, 0.073, 29.04], [0.0, 1.587, 30.934], [2.046, 2.878, 31.018], [2.009, 4.342, 29.074], [0.0, 5.658, 17.168], [0.0, 7.15, 19.1], [1.998, 8.565, 19.101], [1.996, 9.928, 17.087], [0.0, 5.732, 21.098], [-0.0, 7.144, 23.099], [1.999, 8.557, 23.104], [1.998, 9.968, 21.106], [0.0, 5.734, 25.101], [-0.0, 7.147, 27.1], [1.994, 8.566, 27.104], [1.996, 9.973, 25.099], [-0.0, 5.743, 29.106], [-0.0, 7.087, 31.135], [2.011, 8.45, 31.04], [2.0, 9.968, 29.118], [3.996, 0.005, 17.172], [3.996, 1.501, 19.1], [5.993, 2.917, 19.101], [5.993, 4.277, 17.083], [3.996, 0.081, 21.098], [3.996, 1.495, 23.098], [5.992, 2.911, 23.102], [5.993, 4.319, 21.105], [3.996, 0.081, 25.096], [3.996, 1.486, 27.099], [5.994, 2.899, 27.095], [5.993, 4.321, 25.102], [3.996, 0.088, 29.109], [3.996, 1.437, 31.142], [5.945, 2.878, 31.018], [5.982, 4.342, 29.074], [3.996, 5.659, 17.179], [3.996, 7.151, 19.105], [5.993, 8.565, 19.101], [5.996, 9.928, 17.087], [3.996, 5.732, 21.098], [3.996, 7.145, 23.093], [5.993, 8.557, 23.104], [5.994, 9.968, 21.106], [3.996, 5.735, 25.091], [3.996, 7.164, 27.072], [5.998, 8.566, 27.104], [5.996, 9.973, 25.099], [3.996, 5.753, 29.055], [3.996, 7.056, 31.097], [5.981, 8.45, 31.04], [5.991, 9.968, 29.118]]}, "run_times": ["r²SCAN+rVV10 relaxation of a strained layer in VASP, 2 runs (4 to 32 atoms): 31 to 1,296 s each on 16 vCPUs (AMD EPYC).", "r²SCAN and HSE06 levels of a strained layer in VASP, 2 runs (4 to 32 atoms): 118 to 2,524 s each on 16 vCPUs (AMD EPYC).", "r²SCAN levels of a strained layer, without and with spin–orbit coupling, in VASP, 2 runs (4 to 32 atoms): 30 to 806 s each on 16 vCPUs (AMD EPYC).", "r²SCAN relaxation of the superlattice in VASP (128 atoms): 2,564 s on 60 vCPUs (AMD EPYC)."]}